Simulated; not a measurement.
{"formula": "MgPt7Sb2P2", "space_group": "I4/mmm", "property": "relaxed structure and formation energy", "method": {"name": "r²SCAN", "program": "our DFT code", "known_error": "On compounds other than oxides and halides in our tests, it missed measured formation enthalpies by 0.06 eV per atom and volumes by 1.6% on average. Its competing phases and elements may have used any of our builds. Put on one zero, their energies agreed within 0.13 meV per atom in nine of ten, but about one magnetic run in fifty ended in another state."}, "notes": ["A learned potential took the relaxation's first steps, and DFT finished it. No distortion of lower symmetry was looked for, except any that an order of spins or orbitals brings, so the crystal may be unstable against one.", "The values with spin–orbit coupling rest on a further run, with no atom moved. All the others leave it out. In our tests on six compounds, our DFT code and VASP differed by 0.01 eV per atom on average in the coupling's effect on the formation energy.", "The hull is built from a list of measured and predicted phases of these elements, in the same method. Most of those were relaxed by a learned potential and then loosely by DFT, which in a few left the potential's cell as it was.", "In our tests the cohesive energies of 22 transition metals missed by 0.4 eV per atom on average, and a compound carries its elements' errors in proportion.", "The states at the Fermi level are averaged over about 0.1 eV.", "A label such as Pt1 counts that element's sites, in the structure's order.", "Our list of phases has no other structure of this formula, so none was compared."], "values": {"formation_energy_eV_per_atom": -0.607, "energy_above_hull_meV_per_atom": 7, "cohesive_energy_eV_per_atom": 5.05, "band_gap_eV": 0.0, "states_at_fermi_level_per_eV_per_atom": 0.45, "unenhanced_sommerfeld_coefficient_mJ_per_K2_per_mol_of_atoms": 1.06, "density_g_per_cm3": 12.85, "volume_Å3_per_atom": 18.26, "magnetic_order": "none", "formation_energy_with_spin_orbit_eV_per_atom": -0.578, "band_gap_with_spin_orbit_eV": 0.0, "states_at_fermi_level_with_spin_orbit_per_eV_per_atom": 0.45, "dimensions_of_bonding": 3, "is_polar": false, "nearest_neighbours_Å": {"Pt–P": 2.32, "Pt–Sb": 2.71, "Mg–Pt": 2.75}, "neighbours": {"Mg": "12 Pt (4 at 2.75 and 8 at 2.84 Å) [cuboctahedron]", "Pt1": "4 Mg at 2.75 Å and 8 Pt at 2.84 Å [cuboctahedron]", "Pt2": "1 P at 2.32 Å and 5 Sb (1 at 2.71 and 4 at 2.78 Å)", "Pt3": "2 P at 2.34 Å (112° apart), 6 Pt (4 at 2.75 and 2 at 2.84 Å) and 2 Mg at 2.84 Å", "Sb": "5 Pt (1 at 2.71 and 4 at 2.78 Å) [square pyramid]", "P": "5 Pt (1 at 2.32 and 4 at 2.34 Å)"}, "shortest_distances_of_other_pairs_Å": {"Sb–Sb": 3.57, "Mg–Mg": 3.88}, "lowest_mixture_of_other_formulas": [{"formula": "MgPt5P", "space_group": "P4/mmm", "share_of_atoms": 0.583, "formation_energy_eV_per_atom": -0.643, "structure_is_from": "the Materials Project"}, {"formula": "PtSb2", "space_group": "Pa-3", "share_of_atoms": 0.25, "formation_energy_eV_per_atom": -0.53, "structure_is_from": "the Materials Project"}, {"formula": "PtP2", "space_group": "Pa-3", "share_of_atoms": 0.094, "formation_energy_eV_per_atom": -0.794, "structure_is_from": "the Materials Project"}, {"formula": "Pt5P2", "space_group": "C2/c", "share_of_atoms": 0.073, "formation_energy_eV_per_atom": -0.445, "structure_is_from": "the Materials Project"}], "energy_above_that_mixture_meV_per_atom": 7}, "structure": {"cell": {"a": 3.882, "c": 29.068}, "sites": [["Mg", "2a", 0, 0, 0], ["Pt", "2b", 0, 0, 0.5], ["Pt", "4e", 0, 0, 0.304], ["Pt", "8g", 0, 0.5, 0.0715], ["Sb", "4e", 0, 0, 0.2109], ["P", "4e", 0, 0, 0.3838]], "relaxed_in": "r²SCAN", "before_relaxation": {"source": "a calculated one from the Alexandria database", "space_group": "I4/mmm", "cell": {"a": 3.911, "c": 29.336}, "sites": [["Mg", "2a", 0, 0, 0], ["Pt", "2b", 0, 0, 0.5], ["Pt", "4e", 0, 0, 0.3043], ["Pt", "8g", 0, 0.5, 0.0716], ["Sb", "4e", 0, 0, 0.2112], ["P", "4e", 0, 0, 0.3837]]}}, "notes_on_the_results": {"notes": ["The formation energy is relative to hcp Mg, fcc Pt, rhombohedral Sb and black P (measured enthalpies usually start from red P or else from white P, which lies higher).", "No lower state came from starting with parallel spins."]}, "run_times": {"relaxation_and_ground_state": ["The learned potential PET-MAD, first guess at the structure, which DFT may not use (12 atoms): 11 s on 4 vCPUs (AMD EPYC).", "Our DFT code, r²SCAN single point, 5 runs (12 atoms): from 14 s (243 k-points, light settings) to 25 s (243 k-points, spin-polarised, light settings) on 4 vCPUs (AMD EPYC), summing to 1.7 min.", "Our DFT code, r²SCAN relaxation, 2 runs (12 atoms): 12 s (200 k-points, 6 steps) and 12 s (400 k-points, 3 steps) on 16 vCPUs (AMD EPYC).", "Our DFT code, r²SCAN single point with band energies (12 atoms, 200 k-points, bands at 119 k-points): 13 s on 16 vCPUs (AMD EPYC).", "Our DFT code, r²SCAN single point with density of states (12 atoms, 81 k-points, 648-point k-mesh for the density of states): 25 s on 4 vCPUs (AMD EPYC).", "Our DFT code, r²SCAN+SOC single point with density of states (12 atoms, 81 k-points, 648-point k-mesh for the density of states): 28 s on 16 vCPUs (AMD EPYC).", "Together these used 26 vCPU-minutes."]}}